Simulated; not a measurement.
{"formula": "V6PtSi", "space_group": "Pm-3", "property": "plasma frequency and Fermi velocity", "method": {"name": "r²SCAN", "program": "The DFT code and BoltzTraP2 26.3.1", "known_error": "In our tests on 28 metals, its plasma frequencies missed the measured ones by 13% in the median and were mostly too high, most of all in the magnets Fe and FeSn, at 1.7 and 2.6 times the measured."}, "notes": ["BoltzTraP2 interpolated the bands from 791 irreducible k-points. The sums over the Fermi surface are at 300 K, without spin–orbit coupling. The plasma frequency is Drude's, unscreened. All electrons are taken to have one mean free path λ, which isn't calculated. Correlations that make electrons heavier are left out."], "values": {"plasma_frequency_eV": 2.6, "rms_fermi_velocity_1e5_m_per_s": 1.55, "resistivity_times_mean_free_path_1e-16_ohm_m2": 12.9}, "structure": {"cell": {"a": 4.734}, "sites": [["V", "6f", 0.2534, 0, 0.5], ["Pt", "1a", 0, 0, 0], ["Si", "1b", 0.5, 0.5, 0.5]], "relaxed_in": "r²SCAN", "starting_structure": "a calculated one, made by putting other elements into a structure from the Materials Project or the Crystallography Open Database and relaxing it with the learned potential PET-OMat"}, "ground_state": {"method": "r²SCAN", "program": "dft", "energy_above_hull_meV_per_atom": 18, "magnetic_order": "none"}, "notes_on_the_results": {"notes": ["On their own k-mesh, these sums have 1.43 states per eV and atom at the Fermi level."]}, "run_times": {"this_property": ["r²SCAN single point with band energies, 2 runs (8 atoms, 432 k-points): 9 s (bands at 48 k-points) and 13 s (bands at 121 k-points) on 4 vCPUs (AMD EPYC).", "r²SCAN single point with band energies, 5 runs (8 atoms, 432 k-points): from 8 s (bands at 292 k-points) to 10 s (bands at 320 k-points) on 16 vCPUs (AMD EPYC), summing to 45 s.", "BoltzTraP2, band interpolation and Boltzmann transport, 4 runs (8 atoms, 6 bands): from 3 s (48 irreducible k-points) to 8 s (791 irreducible k-points) on 4 vCPUs (AMD EPYC), summing to 18 s.", "Together these used 15 vCPU-minutes."]}}